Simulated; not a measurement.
{"formula": "GeSb2Te4", "space_group": "R3m", "property": "point defect", "of": {"defect": "Ni on Ge's site"}, "method": {"name": "r²SCAN+rVV10 supercell at one k-point, searched from several starting structures in PBEsol, corrected for its size, and set against HSE06's band edges", "program": "VASP 6.6.1, with our DFT code for the band edges and the permittivity, and pydefect 0.10.1 for the correction", "known_error": "Twenty-nine levels of Ti to Cu, nearly all in tetrahedral semiconductors, were 0.2 eV from measured ones on average, but both in gaps of over 3.5 eV were 0.8 too high; formation energies were 0.5 eV off for Schottky and Frenkel pairs, nearly all in halides, and a like calculation of neutral oxygen vacancies was 0.8 eV off."}, "notes": ["Where Ni has a partly filled d or f shell, its levels are less sure, since r²SCAN misplaces such a shell.", "An electron that might trap itself beside it wasn't sought. Only the nearest neighbours are listed, so longer bonds may be left out.", "The remaining notes are on the crystal's structure and ground state.", "Without spin–orbit coupling, a narrow gap in r²SCAN+rVV10 of a compound of Sb, Te, Hg or Tl can be too wide as well as too narrow.", "With spin–orbit coupling a gap in r²SCAN+rVV10 is usually too narrow, so it needn't be nearer the real one than the gap without."], "caution": "Some of these results are doubtful; see the notes after them.", "structure": {"cell": {"a": 4.243, "c": 41.948}, "sites": [["Ge", "3a", 0, 0, 0], ["Sb", "3a", 0, 0, 0.1452], ["Sb", "3a", 0, 0, 0.5739], ["Te", "3a", 0, 0, 0.2821], ["Te", "3a", 0, 0, 0.4379], ["Te", "3a", 0, 0, 0.7], ["Te", "3a", 0, 0, 0.8603]], "relaxed_in": "r²SCAN+rVV10", "starting_structure": "a calculated one from the Materials Project"}, "values": {"host_band_gap_eV": 0.4, "stable_charges": null, "transition_levels": [{"charges": "-1/-2", "above_valence_band_eV": null, "below_conduction_band_eV": null}], "formation_energy_with_fermi_level_at_valence_band_top_eV": {"-1": null, "-2": 1.44}, "formation_energy_with_fermi_level_in_mid_gap_eV": 1.04, "growth_for_these_energies": {"favours_the_defect": "most", "chemical_potentials_from_elements_at_0_K_eV": {"Ni": -0.57, "Ge": 0.0}, "in_equilibrium_with": ["the phases into which the crystal would decompose, in its place", "elemental Ge", "solid NiGe from the Materials Project"]}}, "ground_state": {"method": "r²SCAN+rVV10", "program": "our DFT code", "energy_above_hull_meV_per_atom": 15, "magnetic_order": "none"}, "notes_on_the_results": {"notes": ["Charges from +2 to −2 were calculated, in a supercell of 49 atoms whose images lie 11.2 Å apart. There, at one mean-value k-point, away from Γ, VASP relaxed 26 defect structures with PBEsol, and then, with r²SCAN+rVV10, the best at each charge that the defect held. A relaxation stops, often at its first step in the second functional, once it is predicted to gain under 4 meV more in the first or 8 meV in the second, and that gain is counted. One that runs out of steps may have up to 50 meV left. The size correction (after Kumagai and Oba) uses a static permittivity of 34 to 156 by axis, from our DFT code's perturbation theory with r²SCAN. That functional gives this crystal a direct gap of only 0.25 eV, so the permittivity is a rough one, from a coarse k-mesh that avoids the points of high symmetry.", "Aligned by the mean electrostatic potential, HSE06's valence-band top lies 0.05 eV below r²SCAN+rVV10's, and its conduction-band bottom 0.07 eV above r²SCAN+rVV10's, whose gap is 0.28 eV with the supercell's settings. Spin–orbit coupling is left out, and may narrow that gap by up to a few tenths of an eV. Unless it is said below, a deep level stays put while those edges move, so its depth changes by that edge's shift.", "The level (−1/−2) isn't settled: at a charge of −1, its hole might trap itself in so polar a crystal, and no distortion that would trap it was calculated. At a charge of 0 the hole has a wide orbital made of the band's own states, so that hole's energy is counted from the valence-band top, and moves with it from r²SCAN to HSE06.", "At a charge of 0, with two unpaired electrons and 72% of the atoms' spin on one Ni, it has 6 Te at 2.62 to 3.21 Å, where Ge had 6 Te at 2.82 to 3.26 Å. At a charge of −2, it has 6 Te at 2.58 to 3.33 Å, where Ge had 6 Te at 2.82 to 3.26 Å.", "These energies put the crystal 15 meV per atom above its competing phases of other formulas, which is within the functional's error, so it is taken as level with them, which narrows the chemical potentials' range or fixes them.", "These further numbers aren't settled. By r²SCAN+rVV10's own states, at 0 and −2, (0/−2) lies 0.07 eV above the valence-band top. A carrier in a wide orbital is counted from its band edge there, and moves with it from r²SCAN to HSE06. The energy of so spread a hole depends on the cell. At its one k-point, the perfect crystal's highest filled level lies 0.30 eV below the valence-band top. With a calculated band mass of 0.24 free-electron masses, a hydrogen-like model would bind the hole at a charge of −1 by under 0.01 eV.", "Whether a charge more positive than −1 is stable isn't known, since that turns on an energy that this method can't give.", "These numbers aren't settled, and are only for information. The charges that came out stable are 0 and −2. With the Fermi level at the valence-band top, the formation energy came out at 1.31 eV at a charge of 0 and 1.44 eV or less at −1. A bound isn't a run's energy, but that of the next charge with a weakly bound carrier added. Counted from the valence-band top, the runs put the level (0/−2) at 0.07 eV.", "The remaining notes are on the crystal's structure and ground state.", "Another structure of this formula, one from Alexandria in space group R-3m, lies 7 meV per atom below the crystal."]}, "run_times": {"this_property": ["Our DFT code, r²SCAN single point, 2 runs (7 atoms): 5 s (49 k-points) and 8 s (196 k-points) on 4 vCPUs (AMD EPYC 9R45).", "Our DFT code, r²SCAN single point with band energies, 4 runs (7 atoms): from 6 s (121 k-points, bands at 3 k-points) to 14 s (121 k-points, bands at 88 k-points) on 4 vCPUs, summing to 39 s.", "Our DFT code, HSE06 single point with band energies, 2 runs (7 atoms, 100 k-points, bands at 3 k-points): 74 to 80 s each on 16 vCPUs (AMD EPYC).", "Our DFT code, r²SCAN DFPT permittivity and Born charges with their ground state (7 atoms, 49 k-points): 4.8 min on 4 vCPUs (Intel Xeon 6975P-C).", "Our DFT code, r²SCAN DFPT Γ-point phonons with their ground state (7 atoms, 49 k-points): 14 min on 4 vCPUs (AMD EPYC 9R45).", "pydefect, finite-size charge corrections, 22 runs: 2 to 3 s each on 4 vCPUs, summing to 48 s.", "Its runs, timed or not, include those on the perfect crystal, and any on an element, but not those behind its hull of competing phases."]}}